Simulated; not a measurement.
{"formula": "CoPdCu", "space_group": "P4/nmm", "property": "magnetic ground state among collinear orders", "method": {"name": "r²SCAN", "program": "dft", "known_error": "On metals of V to Ni other than oxides and halides in our tests, it told rightly whether a magnet has a net moment or is an antiferromagnet in 82 of 96, made strong magnets' net moments 14% too large on average, and gave moments to 13 of 22 that have no magnetic order. Its competing phases and elements may have used any of our builds. Put on one zero, their energies agreed within 0.13 meV per atom in nine of ten, but about one magnetic run in fifty ended in another state."}, "notes": ["The moments are spins alone, and a site's is that within a sphere whose radius is about 0.4 of its atom's shortest bond.", "Moments that are too large can reverse the polarisation's sign, as they do in iron.", "r²SCAN puts the magnetic metals Cr, Fe and Co too low in energy beside many of their compounds, so one that has been made can seem unstable, most of all where that element is among its competing phases.", "In our tests r²SCAN made most magnetic metals' net moments too large, a few by over half. A weak moment can be several times too large, and even a large one may not be real."], "caution": "Some of these results are doubtful; see the notes after them.", "structure": {"origin_choice": 2, "cell": {"a": 2.899, "c": 9.005}, "sites": [["Co", "2c", 0.25, 0.25, 0.0661], ["Pd", "2c", 0.25, 0.25, 0.7521], ["Cu", "2c", 0.25, 0.25, 0.4264]], "relaxed_in": "r²SCAN", "starting_structure": "a calculated one from the Alexandria database"}, "values": {"magnetic_order": "ferromagnetic", "kind_of_order_is_decided_in_this_method": true, "net_moment_μB_per_formula_unit": 2.16, "magnetisation_T": 0.66, "site_moments_μB": {"Co": 2.15, "Pd": 0.13}, "spin_polarisation_at_fermi_level_percent": -65, "list_of_orders": [{"order": "parallel spins", "energy_meV_per_magnetic_atom": 0}, {"order": "spins opposed in none of the Co–Co pairs at 2.37 Å, none at 2.90 Å and all at 8.08 Å", "energy_meV_per_magnetic_atom": 6.3}, {"order": "spins opposed in 1/4 of the Co–Co pairs at 2.37 Å, half at 2.90 Å and 3/4 at 8.08 Å", "energy_meV_per_magnetic_atom": 135}, {"order": "spins opposed in 1/4 of the Co–Co pairs at 2.37 Å, half at 2.90 Å and 1/4 at 8.08 Å", "energy_meV_per_magnetic_atom": 138}, {"order": "spins opposed in all of the Co–Co pairs at 2.37 Å, none at 2.90 Å and none at 8.08 Å (1.2 to 2.0 μB on Co)", "energy_meV_per_magnetic_atom": 378}]}, "ground_state": {"method": "r²SCAN", "program": "dft", "energy_above_hull_meV_per_atom": 65}, "notes_on_the_results": {"notes": ["By their coarse meshes of k-points, the list's energies can be several meV off.", "The polarisation is averaged over about 0.1 eV, and is negative since it favours the minority spin.", "The crystal's relaxation moved far from the starting structure.", "The crystal's relaxation began in space group P2_1/m with 6 atoms in the primitive cell, and ended within 0.03 Å of the higher symmetry of space group P4/nmm.", "This is the lowest state found from 15 collinear starts. The list's distances and energies, per Co, are from rougher runs with fewer k-points, on the structure relaxed from parallel spins. With the two compared states relaxed and with the full k-points, the best other state lies 6.8 meV per Co higher. The list leaves out further states, from +237 up."]}}